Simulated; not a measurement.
{"formula": "Ba3In4O9", "space_group": "R32", "property": "spin–orbit splittings at the band edges", "method": {"name": "r²SCAN with spin–orbit coupling", "program": "dft", "known_error": "In our tests on 11 semiconductors with no atom heavier than tellurium, r²SCAN's split-off energies were typically 5% under the measured ones (in Carrier and Wei, arXiv:cond-mat/0403409), while its gaps are usually too narrow, and its spin splittings have had only one test against measurement (Sakano et al., arXiv:1205.3005)."}, "notes": ["The bands, and so the gap, were made self-consistent with spin–orbit coupling, with no atom moved.", "Coordinates of k are in the reciprocal axes of the conventional cell.", "The remaining notes are on the crystal's structure and ground state.", "The gap of an oxide of Zn, Cd, In or tetravalent Sn in r²SCAN is often half the real one."], "values": {"r²SCAN_gap_without_the_coupling_eV": 2.26, "r²SCAN_gap_with_the_coupling_eV": 2.26, "valence_top_at": "near k = (0.49, 0, 0.55)", "conduction_bottom_at": "Γ", "valence_spin_splitting_meV": 0, "valence_spin_splitting_coefficient_α_eV_Å": "under 0.05", "conduction_spin_splitting_meV": 0, "conduction_spin_splitting_coefficient_α_eV_Å": "under 0.05"}, "structure": {"cell": {"a": 5.911, "c": 24.474}, "sites": [["Ba", "3a", 0, 0, 0], ["Ba", "6c", 0, 0, 0.4196], ["In", "6c", 0, 0, 0.1593], ["In", "6c", 0, 0, 0.2822], ["O", "9d", 0.4592, 0, 0], ["O", "18f", 0.0131, 0.5404, 0.4434]], "relaxed_in": "r²SCAN", "starting_structure": "a calculated one, made by putting other elements into a structure from the Materials Project or the Crystallography Open Database and relaxing it with the learned potential PET-OMat"}, "ground_state": {"method": "r²SCAN", "program": "dft", "energy_above_hull_meV_per_atom": 18, "magnetic_order": "none"}, "notes_on_the_results": {"notes": ["Without the coupling, neither edge is a threefold level that lies clear of the other bands, so no split-off energy is given.", "Spins at the valence edge: the band's two branches lie within 1 meV of each other. Near the zone-boundary point k = (0.5, 0, 0.5) they have no splitting that is linear in k, or one with a coefficient under 0.05 eV Å.", "Spins at the conduction edge: the band's two branches lie within 1 meV of each other. Near Γ they have no splitting that is linear in k, or one with a coefficient under 0.05 eV Å."]}, "run_times": {"this_property": ["r²SCAN+SOC single point with band energies (16 atoms, 49 k-points, with a search for the band edges): 3.8 min on 16 vCPUs (Intel Xeon)."]}}